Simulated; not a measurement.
{"formula": "Sr3BiO6", "space_group": "R-3", "property": "magnetic ground state among collinear orders", "method": {"name": "r²SCAN", "program": "dft", "known_error": "On oxides and halides that come out as metals without a U in our tests, it told rightly whether a magnet has a net moment or is an antiferromagnet in 25 of 44, and gave moments to 32 of 38 that have no magnetic order. Its competing phases and elements may have used any of our builds. Put on one zero, their energies agreed within 0.13 meV per atom in nine of ten, but about one magnetic run in fifty ended in another state."}, "notes": ["The moments are spins alone, and a site's is that within a sphere whose radius is about 0.4 of its atom's shortest bond.", "The values with spin–orbit coupling rest on a further run, with no atom moved and the spins started along c. All the others leave it out.", "r²SCAN can give a metal moments that are too large, or that the real one lacks, and can choose the wrong order."], "caution": "Some of these results are doubtful; see the notes after them.", "values": {"magnetic_order": "ferromagnetic", "kind_of_order_is_decided_in_this_method": false, "net_moment_μB_per_formula_unit": 1.0, "magnetisation_T": 0.071, "site_moments_μB": {"O": 0.16}, "spin_polarisation_at_fermi_level_percent": -100, "whole_band_gap_of_the_insulating_spin_eV": 3.17, "with_spin_orbit": {"sizes_of_spin_moments_μB": {"O": 0.16}, "net_spin_moment_μB_per_formula_unit": 1.0}, "without_it_on_the_same_k_points": {"sizes_of_spin_moments_μB": {"O": 0.16}, "net_spin_moment_μB_per_formula_unit": 1.0}, "list_of_orders": [{"order": "parallel spins", "energy_meV_per_magnetic_atom": 0}, {"order": "no moments", "energy_meV_per_magnetic_atom": 12.1}]}, "structure": {"cell": {"a": 6.211, "c": 14.778}, "sites": [["Sr", "3a", 0, 0, 0], ["Sr", "6c", 0, 0, 0.2706], ["Bi", "3b", 0, 0, 0.5], ["O", "18f", 0.0408, 0.2891, 0.5846]], "relaxed_in": "r²SCAN", "starting_structure": "a calculated one from the Alexandria database"}, "ground_state": {"method": "r²SCAN", "program": "dft", "energy_above_hull_meV_per_atom": 111}, "notes_on_the_results": {"notes": ["A rougher run with slight opposed spins ended close enough in energy to parallel spins that those may not be the lowest, so the kind of order isn't decided.", "By their coarse meshes of k-points, the list's energies can be several meV off.", "The polarisation is averaged over about 0.1 eV, and is negative since it favours the minority spin.", "Another structure of this formula, one from Alexandria in space group R-3 too but with its atoms arranged differently, lies 19 meV per atom below the crystal.", "This is the lowest state found from 11 collinear starts. The list's distances and energies, per O, are from rougher runs with fewer k-points, on the structure relaxed from parallel spins. With the full k-points, and relaxed only where that promised a gain, the best other state lies 12.0 meV per O higher. One rougher run, whose opposed spins are slight within the atomic spheres, ended 4.2 meV per O above parallel spins, and isn't counted among the other states. So parallel spins may lead by less or not at all.", "It is a half-metal, with its gap in the majority spin. The crystal's carriers and moments are those of holes in its anions' p bands. A functional without exact exchange spreads such holes too far, and so can a hybrid on the same symmetric structure. A real crystal would probably trap them, on single anions or in bonds between two, and not be a magnetic metal."]}}